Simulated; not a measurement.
{"formula": "Y2Hf2Sn2N", "space_group": "I4/mmm", "property": "plasma frequency and Fermi velocity", "method": {"name": "r²SCAN", "program": "The DFT code and BoltzTraP2 26.3.1", "known_error": "In our tests on 28 metals, its plasma frequencies missed the measured ones by 13% in the median and were mostly too high, most of all in the magnets Fe and FeSn, at 1.7 and 2.6 times the measured."}, "notes": ["BoltzTraP2 interpolated the bands from 335 irreducible k-points. The sums over the Fermi surface are at 300 K, without spin–orbit coupling. The plasma frequency is Drude's, unscreened. All electrons are taken to have one mean free path λ, which isn't calculated. Correlations that make electrons heavier are left out."], "values": {"plasma_frequency_eV": 2.77, "rms_fermi_velocity_1e5_m_per_s": 3.12, "resistivity_times_mean_free_path_1e-16_ohm_m2": 21.0, "lowest_plasma_frequency_eV": 2.56, "highest_plasma_frequency_eV": 3.15, "resistivity_times_mean_free_path_along_best_axis_1e-16_ohm_m2": 17.1, "resistivity_times_mean_free_path_along_worst_axis_1e-16_ohm_m2": 23.7}, "structure": {"cell": {"a": 4.389, "c": 16.045}, "sites": [["Y", "4e", 0, 0, 0.1649], ["Hf", "4c", 0, 0.5, 0], ["Sn", "4e", 0, 0, 0.3644], ["N", "2a", 0, 0, 0]], "relaxed_in": "r²SCAN", "starting_structure": "a calculated one from the Alexandria database"}, "ground_state": {"method": "r²SCAN", "program": "dft", "energy_above_hull_meV_per_atom": 38, "magnetic_order": "none"}, "notes_on_the_results": {"notes": ["The plasma frequency is 2.56 eV in the ab plane and 3.15 along c, with a root mean square of 2.77. On their own k-mesh, these sums have 0.67 states per eV and atom at the Fermi level.", "The resistivity times λ is 23.7 × 10⁻¹⁶ Ω m² in the ab plane and 17.1 along c, with a harmonic mean of 21.0."]}, "run_times": {"this_property": ["r²SCAN single point with band energies, 2 runs (7 atoms, 400 k-points): 16 s (bands at 60 k-points) and 22 s (bands at 157 k-points) on 4 vCPUs (AMD EPYC).", "r²SCAN single point with band energies, 3 runs (7 atoms, 400 k-points): from 10 s to 21 s (both of those: bands at 320 k-points) on 16 vCPUs, summing to 49 s.", "BoltzTraP2, band interpolation and Boltzmann transport, 3 runs (7 atoms, 4 bands): from 3 s (60 irreducible k-points) to 3 s (335 irreducible k-points) on 4 vCPUs (Intel Xeon), summing to 9 s.", "Together these used 16 vCPU-minutes."]}}